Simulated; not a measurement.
{"material": "A free film of monoclinic (P2₁/c) Hf0.5Zr0.5O2 with (-101) faces, 8 layers of cations thick, at its crystal's own lattice, with 3 × (O replaced by 2 F) on each face of the cell", "series": ["A free film of monoclinic (P2₁/c) Hf0.5Zr0.5O2 with (-101) faces, 8 layers of cations thick, at its crystal's own lattice, with both faces ended alike. What changes is the ending.", "A free film of a compound in the phase monoclinic (P2₁/c) with (-101) faces, 8 layers of cations thick, at its crystal's own lattice, with 3 × (O replaced by 2 F) on each face of the cell. What changes is the compound.", "A free film of Hf0.5Zr0.5O2 with faces that come from the fluorite cube's {110}, 8 layers of cations thick, at its crystal's own lattice, with 3 × (O replaced by 2 F) on each face of the cell. What changes is the phase and its face.", "A free film of monoclinic (P2₁/c) Hf0.5Zr0.5O2 with (-101) faces, 8 layers of cations thick, at its crystal's own lattice, with n × (O replaced by 2 F) on each face of the cell. What changes is the number n."], "method": "Plane-wave PAW DFT in VASP 6.6.1, with static nuclei and a 600 eV cutoff, on a neutral periodic film of Zr8Hf8O26F12 with 14 Å of vacuum and a dipole correction. It was cut from the crystal's r²SCAN+rVV10 structure (indexed on a cell of 5.107, 5.209 and 5.268 Å at 90.0°, 99.2° and 90.0°), with a face of 5.209 × 6.726 Å at 90.0°. Hf and Zr fill alternate planes, which cross the film. Energies are on a 2×1 k-mesh that is shifted off Γ. Levels are on a 2×2 one with Γ, which can miss a band's edge, and so are HSE06's energies, as differences from r²SCAN+rVV10's. One-shot HSE06 is HSE06's energy and levels on r²SCAN+rVV10's orbitals, without self-consistency. There is no vibrational energy, substrate or electrode. The learned potential PET-MAD, with an electrostatic term of ours, relaxed 869 arrangements of a face on 2 cuts of the crystal, with the inside held, and then 64 whole films. It also relaxed 1 start made from the forms that like films take at another thickness or strain, in a smaller cell or in a like compound, or from its own with Hf and Zr exchanged. This film comes from such a start. With steps from PET-MAD, r²SCAN+rVV10 relaxed 6 structures, and this is the lowest that keeps the phase. The others ended +1.58, +1.70, +1.82, +1.92 and +1.96 eV from it. No larger cell was searched, and no other phase unless this film or a like one fell into it. Every atom was free, with no symmetry. The other functionals' values are single points on that structure and on its crystal's. By our own marks, a film keeps its phase if at most a twentieth of its middle layers' bonds break, as few are new, and as vectors they lie within 0.42 Å of the crystal's on average. A bond that moves by over 1.2 Å counts as broken.", "known_errors": ["We have no measured energy for this sort of ending.", "The crystals' ionisation energies in HSE06, one-shot or self-consistent, against 9 from photoemission on oxides and GaN: 7% off on average (our mark is 10%), and 3 are too large in size; the changes between them are 71% off (mark 50%), and 24 of 27 go the right way. This missed our marks.", "A search with twice the effort, from another seed, found a lower form, by over 0.02 J/m², in 3 of 34 films with an ending or moved ions that keep their phase. The largest gain was 0.09 J/m², or 8% of their mean surface energy.", "The records give the forms so found, but a film with no such start may have missed as much.", "In PBEsol, Quantum ESPRESSO's energies for each area differ from VASP's by 1.1% on average, in 82 of our bare films.", "On average over the 306 of our bare Hf0.5Zr0.5O2 films that had both, one-shot HSE06 differs from self-consistent HSE06 by 0.2% in the energy for each area, +0.05 eV (+0.6%) in the ionisation energy and +0.13 eV (+2.4%) in the gap."], "thickness_at_the_crystal's_density_nm": 1.58, "r²SCAN+rVV10_phase": "Of the 76 bonds that its middle has as cut, it has broken 0, and it has made 0 new. As vectors they lie 0.03 Å from the crystal's. The coordination there is 6.8. So it keeps its phase.", "energies": {"about": "The film's energy over that of its crystal and the gases, for the area of its two faces, so it's their mean. The cell takes up 12 HF and gives off 6 H2O, as free molecules at 0 K.", "surface_energy_J_per_m2": {"r²SCAN+rVV10": -1.314, "r²SCAN": -1.443, "PBEsol": -1.227, "LDA": -1.394, "one-shot HSE06": -1.272}, "the_compound's_usual_phase": "monoclinic (P2₁/c)", "the_film's_energy_over_that_phase's_crystal_and_the_gases_meV_per_cation": {"r²SCAN+rVV10": -359.2, "r²SCAN": -394.4, "PBEsol": -335.3, "LDA": -381.1, "one-shot HSE06": -347.8}, "coverage": "8.56 × (O replaced by 2 F) per nm²", "energy_of_the_change_from_the_bare_film_eV": {"for": "each (O replaced by 2 F)", "r²SCAN+rVV10": -2.216, "r²SCAN": -2.165, "PBEsol": -1.917, "LDA": -2.166, "one-shot HSE06": -1.958, "methods_agree_on_the_sign": "yes"}}, "r²SCAN+rVV10_stress": {"about": "The film's stress beyond its crystal's, as the mean of its two faces. It's positive where a face would shrink, and x is along the cell's first axis.", "surface_stress_N_per_m": {"xx": -0.19, "yy": -0.04, "xy": -0.31}}, "levels_eV": {"the_top's_vacuum_over_the_bottom's": {"r²SCAN+rVV10": 0.21, "r²SCAN": 0.21, "PBEsol": 0.19, "LDA": 0.19}, "about_the_edges": "Against the vacuum beside each face. The film's own edges are its last filled and first empty levels, wherever in the film they lie. The crystal's edges are those of the bulk, placed by the mean potential at the middle layers' cations, so they leave out surface states and confinement.", "the_film's_own_edges": {"r²SCAN+rVV10": {"top": {"ionisation_energy": 9.02, "electron_affinity": 4.62}, "bottom": {"ionisation_energy": 8.81, "electron_affinity": 4.41}, "gap": 4.4}, "one-shot HSE06": {"top": {"ionisation_energy": 9.76, "electron_affinity": 4.16}, "bottom": {"ionisation_energy": 9.55, "electron_affinity": 3.95}, "gap": 5.6}}, "the_crystal's_edges": {"r²SCAN+rVV10": {"top": {"ionisation_energy": 8.98, "electron_affinity": 4.72}, "bottom": {"ionisation_energy": 8.78, "electron_affinity": 4.51}, "gap": 4.27}, "one-shot HSE06": {"top": {"ionisation_energy": 9.72, "electron_affinity": 4.27}, "bottom": {"ionisation_energy": 9.51, "electron_affinity": 4.06}, "gap": 5.45}}, "change_in_the_crystal's_ionisation_energy_from_the_bare_film_as_the_faces'_mean": {"r²SCAN+rVV10": 2.18, "one-shot HSE06": 2.17, "methods_agree_on_the_sign": "yes"}, "a_triplet's_energy_over_this_state_in_r²SCAN+rVV10": "about 4.8. "}, "r²SCAN+rVV10_structure": {"about": "Coordinations are Hoppe's effective ones, with their weighted bond lengths. An anion's charge is Bader's, with its hydrogens'. A face's anions are those down to 1.2 Å under its outer layer of cations.", "space_group_within_0.05_A": "P1", "its_cut_leaves_two_like_faces": true, "the_crystal": {"coordination": 6.7, "bond_A": 2.134, "bader_charge_e": 2.66, "anions": ["4 O on 3 cations at 2.09 Å, -1.31 e", "4 O on 4 cations at 2.20 Å, -1.36 e"]}, "layers_of_cations_from_the_top": {"coordination": [6.6, 7.3, 6.8, 6.8, 6.8, 6.8, 7.3, 6.6], "bond_A": [2.079, 2.152, 2.13, 2.141, 2.127, 2.144, 2.136, 2.094], "bader_charge_e": [2.75, 2.71, 2.66, 2.68, 2.65, 2.68, 2.69, 2.78]}, "each_face's_anions_and_any_foreign_ones_inside": {"top": ["1 F on 1 cation at 1.88 Å, -0.65 e", "5 F on 2 cations at 2.11 Å, -0.73 e", "1 O on 4 cations at 2.17 Å, -1.33 e"], "bottom": ["1 F on 1 cation at 1.88 Å, -0.65 e", "5 F on 2 cations at 2.13 Å, -0.74 e", "1 O on 4 cations at 2.17 Å, -1.32 e"]}, "cell_A": [[5.209, 0.0, 0.0], [0.0, 6.726, 0.0], [0.0, 0.0, 32.2]], "fractional_positions": {"F": "0.9406 0.7623 0.7826; 0.7931 0.4006 0.7439; 0.2775 0.3823 0.7426; 0.4105 0.7522 0.7408; 0.6229 0.0762 0.7159; 0.0822 0.9090 0.7008; 0.9125 0.8635 0.3001; 0.3751 0.7082 0.2855; 0.5873 0.0264 0.2604; 0.7308 0.3970 0.2577; 0.2159 0.3742 0.2555; 0.0562 0.0070 0.2174", "Hf": "0.0467 0.6314 0.7340; 0.5453 0.3624 0.6928; 0.0429 0.1312 0.6155; 0.5408 0.8734 0.5699; 0.0417 0.6478 0.4917; 0.5419 0.3904 0.4477; 0.0405 0.1641 0.3708; 0.5427 0.9109 0.3247", "O": "0.7518 0.6465 0.6874; 0.2680 0.5754 0.6754; 0.3464 0.1654 0.6562; 0.8389 0.3210 0.6520; 0.7531 0.9091 0.6277; 0.2424 0.8425 0.6184; 0.1516 0.4168 0.5927; 0.6516 0.5840 0.5909; 0.7435 0.1636 0.5663; 0.2603 0.0945 0.5577; 0.3409 0.6820 0.5323; 0.8423 0.8380 0.5297; 0.7605 0.4256 0.5044; 0.2432 0.3558 0.4959; 0.1529 0.9370 0.4706; 0.6542 0.1005 0.4689; 0.7434 0.6815 0.4434; 0.2602 0.6122 0.4348; 0.3443 0.1983 0.4102; 0.8447 0.3581 0.4077; 0.7616 0.9388 0.3821; 0.2508 0.8722 0.3726; 0.1576 0.4536 0.3482; 0.6484 0.6152 0.3451; 0.7358 0.2008 0.3253; 0.2496 0.1285 0.3137", "Zr": "0.4596 0.8695 0.6764; 0.9617 0.6147 0.6298; 0.4605 0.3886 0.5531; 0.9606 0.1305 0.5089; 0.4615 0.9054 0.4310; 0.9594 0.6470 0.3850; 0.4587 0.4160 0.3078; 0.9584 0.1431 0.2658"}}, "notes_on_the_results": {"doubts": ["It lies on another cut of the crystal than the one that breaks the fewest bonds, on which it ended higher or left its phase. Its cut leaves part of a rumpled layer on each face, so each of its layers here joins parts of two. Like films may lie on either cut, and a difference between them can be mainly due to that.", "The bare film that its change counts from lies on another cut of the crystal, so that change includes rearranging the film from one cut to the other."]}, "run_times": ["a crystal's r²SCAN+rVV10 relaxation in VASP, with steps from PET-MAD (12 atoms): 255 s on 16 vCPUs (AMD EPYC).", "a search of the faces with the learned potential PET-MAD, 6 runs (48 to 54 atoms): 167 to 491 s each on 16 vCPUs (AMD EPYC, Intel Xeon).", "a film's r²SCAN+rVV10 relaxation in VASP, with steps from PET-MAD, 12 runs (48 to 54 atoms): 349 to 1,293 s each on 16 vCPUs (AMD EPYC, Intel Xeon).", "relaxations with the learned potential PET-MAD, 3 runs (48 to 54 atoms): 19 to 52 s each on 8 vCPUs (AMD EPYC).", "a film's single points in VASP, in r²SCAN+rVV10, r²SCAN, PBEsol and the LDA, with Bader's charges by critic2, 2 runs (48 to 54 atoms): 437 to 650 s each on 16 vCPUs (Intel Xeon).", "a film's r²SCAN+rVV10 single point in VASP, as a triplet (54 atoms): 888 s on 16 vCPUs (Intel Xeon).", "a film's one-shot HSE06 single point in VASP, after one in r²SCAN+rVV10, 2 runs (48 to 54 atoms): 672 to 771 s each on 16 vCPUs (AMD EPYC, Intel Xeon).", "a crystal's single points in VASP, in r²SCAN+rVV10, r²SCAN, PBEsol and the LDA, with Bader's charges by critic2 (12 atoms): 119 s on 8 vCPUs (Intel Xeon).", "a crystal's one-shot HSE06 single point in VASP, after one in r²SCAN+rVV10, 2 runs (12 atoms): 100 to 210 s each on 8 vCPUs (AMD EPYC, Intel Xeon).", "a crystal's single points in VASP, in r²SCAN+rVV10, r²SCAN, PBEsol and the LDA, with Bader's charges by critic2 (12 atoms): 322 s on 16 vCPUs (AMD EPYC).", "a film's HSE06 single point in VASP, after one in r²SCAN+rVV10 (48 atoms): 4,838 s on 32 vCPUs (Intel Xeon).", "a crystal's HSE06 single point in VASP, after one in r²SCAN+rVV10 (12 atoms): 904 s on 16 vCPUs (AMD EPYC).", "a molecule's r²SCAN+rVV10 relaxation in VASP, and its single points in the other functionals, 2 runs (2 to 3 atoms): 457 to 496 s each on 16 vCPUs (AMD EPYC)."]}